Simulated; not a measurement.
{"fragment": "H", "formula": "H", "covered_by": "Al(CH3)*, 4 in the cell, or 4.0 a nm²", "face": "RhAl(110)", "about": "Part of a network of reactions for the thermal atomic layer deposition of RhAl on itself. The slab was cut from the crystal at rev-vdW-DF2's lattice (a = 2.990 Å), and is 6.4 Å thick, with its lowest 50% of atoms held and Al and Rh outermost. In rev-vdW-DF2 it had the lowest surface energy of 8 endings of 5 low-index faces that aren't polar, each in its smallest cell, at chemical potentials midway between those of the film's equilibria with its two neighbouring solids. In rev-vdW-DF2's tests of this slab with Cl, CO and an adatom, a finer k-mesh than the energies' moved an energy of adsorption by up to 0.04 eV (2.3%), a wider cell (where the site was the same) by 0.009 eV (0.5%), and more held layers by 0.06 eV (3.7%), where the percentages are of those energies' mean size.", "method": "Plane-wave PAW DFT in our DFT code. rev-vdW-DF2 made the structures and vibrations, from starts that learned potentials proposed, and r²SCAN+rVV10, optB88-vdW and RPBE are single points on those structures. optB88-vdW is close kin to rev-vdW-DF2, so their agreement shows little. RPBE has no dispersion, so it binds large fragments too weakly, to the slab and to each other. A star marks what is adsorbed. Energies are electronic, with no zero-point energy unless they say so. PET-MAD ran with D3 dispersion. The slab is Al32Rh32, with its lowest 32 atoms held, in a cell of 1.01 nm² by 25 Å, with a dipole correction. Its k-mesh is 2×2 shifted for structures and 3×3 for energies, which are extrapolated from a Gaussian smearing of 0.2 eV. Each energy had a search for lower electronic states. rev-vdW-DF2's also tested for a magnet, and the other methods have spin only where it found one. In a bond or a structure the slab's atoms are marked (s) and the layer's (l), and z is from the slab's highest atom under the layer alone. Atoms count as bonded within 1.22 times the sum of their covalent radii plus 0.1 Å, and hollows of different stacking aren't told apart. Wavenumbers are with the slab held still, so by the reduced mass the stretch of a bond to one of its atoms is too low, by up to about half where that atom is much the lighter. The layer is held still too, so the stretch of a heavy atom's bond to one of its light atoms can be several times too low. The layer's copies are spectators, and whatever the equation names is added to them. Every structure has that same count, which stay whole on the slab but are arranged anew, and its energy is taken against the layer alone, as its own search arranged it, which needn't be the lowest way. What is added can squeeze the spectators into the rest of a small cell, which can cost more than on a wide face at this coverage. Only a metal atom that is added, bare or in a complex, may bond to spectators, and not if one of its ligands is their like. Any other bond to one counts as another species, and so as another step. Whether such a layer would form, or last at a process's temperature, isn't tested here.", "the_layer_alone_in_rev-vdW-DF2": {"copies_by_their_bonds": {"Al to 2 Al and 2 Rh": 4}}, "known_errors": ["Against 9 binding energies of H, O and small molecules on Ru, Rh and Ir, derived from measurements, the mean absolute error was 0.33 eV (29% of the mean size) in rev-vdW-DF2, 0.49 (43%) in r²SCAN+rVV10, 0.33 (29%) in optB88-vdW and 0.29 (25%) in RPBE. In rev-vdW-DF2, all of them were too strong. RPBE's error is mostly that of NH₃ and two alkanes, which it binds too weakly or not at all. In rev-vdW-DF2, 7 differences between them of over 0.2 eV (0.61 on average) were 25% off, and 100% had the right sign. So rev-vdW-DF2 missed our pass mark (0.2 eV and 25%, with differences under 50% off and 85% right in sign). Trends between faces are barely tested. No measured case had a halogen, a precursor or a large ligand, or was on Mo or a compound.", "That check is of clean faces. Among spectators only two values were checked, water's binding among O on Ru and CO's barrier to burning among O on Rh (with 0.44 of a layer, against the measured 0.5), and the mean absolute error was 0.18 eV (20% of the mean size) in rev-vdW-DF2, 0.33 (37%) in r²SCAN+rVV10, 0.18 (21%) in optB88-vdW and 0.27 (30%) in RPBE. These are too few for a pass.", "A lower arrangement may exist. A fragment that is no step's reactant has seldom had such a start.", "Of 161 random states and tops on covered faces, a search twice as long from another seed found one lower by over 0.1 eV for 29 (18%), by 1.12 eV at most, and only a higher one for 25. It found one for 1 of the 2 that had none.", "In 14 random cases with no spin in the narrower cells, VASP's r²SCAN+rVV10 gave the saddles' heights over their two ends within 0.008 eV of this program's on average (1.0% of their mean size), and 0.04 eV at worst."], "search": "The learned potential PET-MAD relaxed 72 starts, and then 32 changes to the lowest. Some were set aside, as a spectator broke up (7 starts); it bonded to a spectator (4 starts). Another learned potential relaxed the lowest again. DFT relaxed 5 of the proposed structures.", "reaction": "0.5 H2(g) → H*", "its_energy_eV": {"covered": {"rev-vdW-DF2": -0.4, "r²SCAN+rVV10": -0.56, "optB88-vdW": -0.32, "RPBE": -0.26, "range": "0.30 eV, 78% of their mean size (0.24 eV without RPBE)", "signs": "agree"}, "clean": {"rev-vdW-DF2": -0.49, "r²SCAN+rVV10": -0.6, "optB88-vdW": -0.43, "RPBE": -0.37}}, "rise_from_the_clean_face_eV": {"rev-vdW-DF2": 0.09, "r²SCAN+rVV10": 0.05, "optB88-vdW": 0.11, "RPBE": 0.11, "range": "0.06 eV, of values near zero (0.06 eV without RPBE)", "signs": "agree"}, "in_rev-vdW-DF2": {"bonded": "H to 1 Al and 2 Rh", "bonded_on_the_clean_face": "H to 1 Al and 2 Rh", "bonds_to_the_slab_Å": {"H1–Rh(s)": [1.87, 1.87], "H1–Al(s)": [1.97]}, "bader_charge_e": -0.36, "work_function_eV": {"the_layer_alone": 4.25, "with_it": 4.24}, "wavenumbers_cm-1": "548 704 1066", "to_the_nearest_spectators_Å": ["H1–Al(l) 4.01", "H1–Al(l) 5.02", "H1–Al(l) 5.03"], "structure_Å": "H1 0.00 0.00 0.89; Al(s) -1.37 0.97 -0.15; Rh(s) -0.46 -1.43 -0.21; Rh(s) 1.20 0.92 -0.21; Al(l) -3.17 2.24 1.88; Al(l) -4.92 -0.46 1.82; Al(l) -1.21 4.79 1.82"}, "run_times": ["a search for a fragment's layers with the learned potential PET-MAD (124 atoms): 4,062 s on 16 vCPUs (AMD EPYC).", "anneals by molecular dynamics, and relaxations with a learned potential, and not DFT (84 atoms): 36 s on one shared H100.", "relaxations with a learned potential, and not DFT, 2 runs (84 to 85 atoms): 1 s each on one shared H100.", "rev-vdW-DF2 relaxation of a slab in our DFT code, 9 runs (84 to 85 atoms): 96 to 385 s each on 16 vCPUs (AMD EPYC, Intel Xeon).", "rev-vdW-DF2 single point on a slab in our DFT code, with a search for lower electronic states, 4 runs (84 to 85 atoms): 19 to 257 s each on 16 vCPUs (AMD EPYC).", "a search for a fragment's poses with the learned potential PET-MAD (65 atoms): 48 s on 16 vCPUs (Intel Xeon).", "a search for a fragment's poses among spectators with the learned potential PET-MAD (85 atoms): 200 s on 16 vCPUs (Intel Xeon).", "r²SCAN+rVV10 single point on a slab in our DFT code, with a search for lower electronic states, 2 runs (84 to 85 atoms): 105 to 134 s each on 16 vCPUs (AMD EPYC).", "optB88-vdW single point on a slab in our DFT code, with a search for lower electronic states, 2 runs (84 to 85 atoms): 39 to 45 s each on 16 vCPUs (AMD EPYC, Intel Xeon).", "RPBE single point on a slab in our DFT code, with a search for lower electronic states, 2 runs (84 to 85 atoms): 22 to 28 s each on 16 vCPUs (AMD EPYC).", "rev-vdW-DF2 force constants of an adsorbate by finite differences in our DFT code (85 atoms): 57 s on 16 vCPUs (Intel Xeon)."]}